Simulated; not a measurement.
{"formula": "BaGa2GeO6", "space_group": "C2/c", "property": "relaxed structure and formation energy", "method": {"name": "r²SCAN", "program": "dft", "known_error": "On oxides and halides in our tests, it missed measured formation enthalpies by 0.07 eV per atom and volumes by 1% on average. Its competing phases and elements may have used any of our builds. Put on one zero, their energies agreed within 0.13 meV per atom in nine of ten, but about one magnetic run in fifty ended in another state."}, "notes": ["A learned potential took the relaxation's first steps, and DFT finished it. No distortion of lower symmetry was looked for, except any that an order of spins or orbitals brings, so the crystal may be unstable against one.", "The hull is built from a list of measured and predicted phases of these elements, in the same method. Most of those were relaxed by a learned potential and then loosely by DFT, which in a few left the potential's cell as it was.", "A label such as O1 counts that element's sites, in the structure's order.", "The formation energy is relative to bcc Ba, α-Ga, diamond Ge and O₂ molecules.", "Our list of phases has no other structure of this formula, so none was compared.", "The gap in r²SCAN is typically 20 to 30% too narrow, by our tests."], "values": {"formation_energy_eV_per_atom": -2.204, "energy_above_hull_meV_per_atom": 102, "cohesive_energy_eV_per_atom": 5.07, "band_gap_eV": 3.15, "gap_is_direct": false, "least_direct_gap_eV": 3.2, "density_g_per_cm3": 4.85, "volume_Å3_per_atom": 15.26, "magnetic_order": "none", "dimensions_of_bonding": 3, "is_polar": false, "nearest_neighbours_Å": {"Ge–O": 1.73, "Ga–O": 1.84, "Ba–O": 2.59}, "neighbours": {"Ba": "10 O (8 at 2.59 to 3.03 and 2 at 3.48 Å) and 2 Ge at 3.30 Å", "Ga": "4 O at 1.84 to 1.88 Å [GaO₄, with angles of 93 to 138°]", "Ge": "4 O (2 at 1.73 and 2 at 1.75 Å) [GeO₄ tetrahedron, angles 106 to 120°]", "O1": "1 Ge at 1.75 Å, 1 Ga at 1.87 Å (Ge–O–Ga 129°) and 2 Ba at 2.71 and 3.03 Å", "O2": "1 Ge at 1.73 Å, 1 Ga at 1.85 Å (Ge–O–Ga 145°) and 1 Ba at 2.59 Å", "O3": "2 Ga at 1.84 and 1.88 Å (139° apart) and 2 Ba at 2.90 and 3.48 Å"}, "shortest_distances_of_other_pairs_Å": {"Ga–Ge": 3.27, "Ga–Ga": 3.48, "Ba–Ga": 3.66}, "lowest_mixture_of_other_formulas": [{"formula": "Ba3Ga10GeO20", "space_group": "C2/m", "share_of_atoms": 0.486, "formation_energy_eV_per_atom": -2.319, "structure_is_by_analogy": true}, {"formula": "BaGa2Ge2O8", "space_group": "P2_1/c", "share_of_atoms": 0.371, "formation_energy_eV_per_atom": -2.213, "structure_is_from": "the Materials Project"}, {"formula": "BaGeO3", "space_group": "C2/c", "share_of_atoms": 0.143, "formation_energy_eV_per_atom": -2.502, "structure_is_from": "OQMD"}], "energy_above_that_mixture_meV_per_atom": 102}, "structure": {"cell": {"a": 11.437, "b": 9.546, "c": 6.595, "beta": 122.06}, "sites": [["Ba", "4e", 0, 0.1972, 0.25], ["Ga", "8f", 0.2046, 0.4414, 0.1339], ["Ge", "4e", 0, 0.8153, 0.25], ["O", "8f", 0.104, 0.0813, 0.6888], ["O", "8f", 0.1092, 0.2759, 0.0106], ["O", "8f", 0.1722, 0.445, 0.3846]], "relaxed_in": "r²SCAN", "before_relaxation": {"source": "a calculated one from the Alexandria database", "space_group": "C2/c", "cell": {"a": 11.597, "b": 9.722, "c": 6.668, "beta": 121.83}, "sites": [["Ba", "4e", 0, 0.1962, 0.25], ["Ga", "8f", 0.2063, 0.441, 0.1347], ["Ge", "4e", 0, 0.8111, 0.25], ["O", "8f", 0.1032, 0.0852, 0.6883], ["O", "8f", 0.1071, 0.2788, 0.0112], ["O", "8f", 0.1755, 0.4439, 0.3885]]}}, "notes_on_the_results": {"notes": ["Through its 10 O, Ba shares edges with 4 Ba, 6 Ga and 3 Ge, and corners with 2 Ga. Through its 4 O, Ga shares edges with 3 Ba, and corners with 1 Ba, 2 Ga (Ga–O–Ga 139°) and 2 Ge. Through its 4 O, Ge shares edges with 3 Ba, and corners with 4 Ga.", "No moments survive from a start with parallel spins.", "The band gap is indirect, from the zone-boundary point k = (1, 0, 0) to Γ. The least direct gap lies at Γ. Here k is in the reciprocal axes of the conventional cell."]}, "run_times": {"relaxation_and_ground_state": ["The learned potential PET-MAD, first guess at the structure, which DFT may not use (20 atoms): 17 s on 4 vCPUs (AMD EPYC).", "r²SCAN single point (20 atoms, 32 k-points, spin-polarised): 20 s on 4 vCPUs (AMD EPYC).", "r²SCAN single point (20 atoms, 120 k-points): 10 s on 16 vCPUs (AMD EPYC).", "r²SCAN relaxation (20 atoms, 32 k-points, 6 steps): 12 s on 16 vCPUs (AMD EPYC).", "r²SCAN single point with band energies (20 atoms, 32 k-points, bands at 75 k-points): 10 s on 16 vCPUs (AMD EPYC).", "r²SCAN single point with band energies (20 atoms, 32 k-points, bands at 10 k-points): 14 s on 4 vCPUs (AMD EPYC).", "Together these used 12 vCPU-minutes."]}}